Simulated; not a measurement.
{"formula": "Fe3Rh4Ga", "space_group": "P4/mmm", "property": "relaxed structure and formation energy", "method": {"name": "r²SCAN", "program": "dft", "known_error": "On magnetic metals in our tests, it missed measured formation enthalpies by 0.08 eV per atom and volumes by 2% on average. Its competing phases and elements may have used any of our builds. Put on one zero, their energies agreed within 0.13 meV per atom in nine of ten, but about one magnetic run in fifty ended in another state."}, "notes": ["A learned potential took the relaxation's first steps, and DFT finished it. No distortion of lower symmetry was looked for, except any that an order of spins or orbitals brings, so the crystal may be unstable against one.", "The hull is built from a list of measured and predicted phases of these elements, in the same method. Most of those were relaxed by a learned potential and then loosely by DFT, which in a few left the potential's cell as it was.", "In our tests the cohesive energies of 22 transition metals missed by 0.4 eV per atom on average, and a compound carries its elements' errors in proportion.", "The states at the Fermi level are averaged over about 0.1 eV.", "A label such as Fe1 counts that element's sites, in the structure's order.", "The formation energy is relative to ferromagnetic bcc Fe, fcc Rh and α-Ga.", "Our list of phases has no other structure of this formula, so none was compared.", "r²SCAN puts the magnetic metals Cr, Fe and Co too low in energy beside many of their compounds, so one that has been made can seem unstable, most of all where that element is among its competing phases. In our tests, the formation energies of CoSb, Co₂P, Zr₂Co, HfCo₂, FeGe, FeSi and Cr₃Si lay about 0.1 to 0.2 eV per atom above measured ones, but those of Pt's alloys with Cr or Fe (CrPt₃, FePt, FePt₃ and Fe₃Pt) lay about as far below.", "The calculation leaves out spin–orbit coupling, which is strong on Rh, and can change or remove the moments, and with them the order and any gap.", "r²SCAN can give a metal moments that are too large, or that the real one lacks, and can choose the wrong order."], "structure": {"cell": {"a": 4.231, "c": 5.983}, "sites": [["Fe", "1a", 0, 0, 0], ["Fe", "1b", 0, 0, 0.5], ["Fe", "1c", 0.5, 0.5, 0], ["Rh", "4i", 0, 0.5, 0.2502], ["Ga", "1d", 0.5, 0.5, 0.5]], "relaxed_in": "r²SCAN", "before_relaxation": {"source": "a calculated one from the Alexandria database", "space_group": "P4/mmm", "cell": {"a": 4.252, "c": 6.046}, "sites": [["Fe", "1a", 0, 0, 0], ["Fe", "1b", 0, 0, 0.5], ["Fe", "1c", 0.5, 0.5, 0], ["Rh", "4i", 0, 0.5, 0.2512], ["Ga", "1d", 0.5, 0.5, 0.5]]}}, "values": {"formation_energy_eV_per_atom": -0.391, "energy_above_hull_meV_per_atom": 1, "cohesive_energy_eV_per_atom": 5.22, "band_gap_eV": 0.0, "states_at_fermi_level_per_eV_per_atom": 0.64, "unenhanced_sommerfeld_coefficient_mJ_per_K2_per_mol_of_atoms": 1.52, "density_g_per_cm3": 10.06, "volume_Å3_per_atom": 13.39, "magnetic_order": "ferromagnetic", "kind_of_order_is_decided_in_this_method": true, "net_moment_μB_per_formula_unit": 13.18, "dimensions_of_bonding": 3, "is_polar": false, "nearest_neighbours_Å": {"Fe–Rh": 2.59, "Rh–Ga": 2.59}, "neighbours": {"Fe1": "8 Rh at 2.59 Å and 6 Fe at 2.99 Å", "Fe2": "8 Rh at 2.59 Å, 2 Fe at 2.99 Å and 4 Ga at 2.99 Å", "Fe3": "8 Rh at 2.59 Å, 2 Ga at 2.99 Å and 4 Fe at 2.99 Å", "Rh": "6 Fe at 2.59 Å, 2 Ga at 2.59 Å and 6 Rh at 2.99 Å", "Ga": "8 Rh at 2.59 Å and 6 Fe at 2.99 Å"}, "lowest_mixture_of_other_formulas": [{"formula": "FeRh", "space_group": "Pm-3m", "share_of_atoms": 0.5, "formation_energy_eV_per_atom": -0.235, "structure_is_from": "the Materials Project"}, {"formula": "Rh2FeGa", "space_group": "Fm-3m", "share_of_atoms": 0.5, "formation_energy_eV_per_atom": -0.548, "structure_is_from": "the Materials Project"}], "energy_above_that_mixture_meV_per_atom": 1}, "notes_on_the_results": {"notes": ["The relaxed crystal is itself among the listed phases, one from Alexandria."]}, "run_times": {"relaxation_and_ground_state": ["The learned potential PET-OMat, first guess at the structure, which DFT may not use (8 atoms): 13 s on 4 vCPUs (AMD EPYC).", "r²SCAN single point, 14 runs: from 7 s (8 atoms, 392 k-points, light settings) to 22 s (8 atoms, 810 k-points, spin-polarised) on 4 vCPUs (AMD EPYC), summing to 3.3 min.", "r²SCAN single point, 6 runs (16 atoms, spin-polarised, light settings): from 9 s (200 k-points) to 20 s (250 k-points) on 16 vCPUs (AMD EPYC), summing to 83 s.", "r²SCAN relaxation, 3 runs (spin-polarised): from 9 s (8 atoms, 384 k-points, 6 steps) to 36 s (16 atoms, 200 k-points, 8 steps) on 16 vCPUs (AMD EPYC), summing to 55 s.", "r²SCAN single point with band energies (8 atoms, 810 k-points, bands at 207 k-points, spin-polarised): 13 s on 16 vCPUs (AMD EPYC).", "Together these used 54 vCPU-minutes."]}}